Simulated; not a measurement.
{"formula": "CaY4S6", "space_group": "Cmcm", "property": "Bader charges", "method": {"name": "r²SCAN, with Bader's analysis of the density", "program": "our DFT code", "known_error": "In our tests on over 100 crystals, our DFT code's and VASP's mean charges of an element differed by 0.01 e in the median, and by about 0.3 e at most, in perchlorates, where our DFT code's match a calculation with all the electrons."}, "notes": ["Sites are numbered by element in the order of the structure's list, and are given only where an element's atoms differ by 0.05 e or more.", "A Bader charge is not an oxidation state: in a salt it's usually smaller, and in an alloy it also counts how the atoms share the space.", "Our own script averages the atoms' charges, and gives any maximum of the density on a bond between two like atoms of a non-metal or metalloid to those atoms.", "Electrons between the atoms, as in an electride, count as an atom's unless the density has a maximum there."], "structure": {"cell": {"a": 3.888, "b": 12.903, "c": 19.998}, "sites": [["Ca", "4c", 0, 0.1565, 0.25], ["Y", "8f", 0, 0.0939, 0.6313], ["Y", "8f", 0, 0.363, 0.5414], ["S", "4a", 0, 0, 0], ["S", "4c", 0, 0.8112, 0.25], ["S", "8f", 0, 0.2717, 0.0855], ["S", "8f", 0, 0.4546, 0.6639]], "relaxed_in": "r²SCAN", "starting_structure": "a calculated one from the Alexandria database"}, "values": {"mean_charges_e": {"Ca": 1.56, "Y": 1.88, "S": -1.51}, "charges_of_unlike_sites_e": {"Y1": 1.94, "Y2": 1.82, "S1": -1.66, "S2": -1.4, "S3": -1.57, "S4": -1.45}, "mean_basin_volumes_Å3": {"Ca": 14.0, "Y": 14.9, "S": 29.6}}, "ground_state": {"method": "r²SCAN", "program": "our DFT code", "energy_above_hull_meV_per_atom": 32, "magnetic_order": "none"}, "run_times": {"this_property": ["Our DFT code, r²SCAN single point with Bader charges (22 atoms, 216 k-points): 27 s on 16 vCPUs (AMD EPYC)."]}}